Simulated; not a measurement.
{"formula": "MgSe", "space_group": "P6_3mc", "property": "phonon spectrum", "method": {"name": "harmonic phonons by finite displacements in r²SCAN+rVV10", "program": "The DFT code for the forces and phonopy 4.13 for the interpolation, with our own scripts for the force constants and sums", "known_error": "In our tests of r²SCAN on insulators without moments, the highest optical frequency at Γ, without any longitudinal shift, was typically 1.3% from the measured one (91 crystals) and the entropy at 298 K 1.2% (62), with nine in ten within about 6 and 4%, but one soft polar mode was 30% too low."}, "notes": ["The force constants are from frozen waves at 12 distinct wavevectors, on a superlattice that is at least 16 Å across.", "The LO–TO splitting is from Born charges and ε∞ found by perturbation theory with r²SCAN.", "The optical frequencies at Γ are without the shift of the longitudinal modes.", "The sums over the modes are given whether or not the crystal survives to each temperature, and leave out anharmonicity and thermal expansion.", "An instability between the calculated wavevectors could be missed, as could a weak one to a uniform strain.", "The Debye temperature is that of a Debye spectrum with the same mean frequency, and can lie far from the usual one, which rests on the sound waves.", "The dispersion's lines are in the reciprocal axes of the conventional cell, and run from Γ up to the wave that doubles the primitive cell. A point with * is interpolated, which is least sure for the lowest branches, and can make a real mode imaginary. At ζ = 0 the longitudinal modes have their shift for that direction.", "The remaining notes are on the crystal's structure and ground state.", "A real form can lie above another if it is made at high pressure or temperature. DFT can also misrank two forms, as r²SCAN puts rutile above anatase, and hcp Co above bcc.", "The gap in r²SCAN+rVV10 is typically 20 to 30% too narrow, by our tests."], "values": {"has_imaginary_modes": false, "highest_frequency_cm-1": 347, "optical_frequencies_at_gamma_cm-1": [58, 58, 169, 268, 274, 274, 279, 279, 300], "highest_longitudinal_frequency_at_gamma_cm-1": 347, "frequencies_at_zone_boundary_cm-1": {"A": [45, 45, 45, 45, 113, 113, 276, 276, 276, 276, 323, 323], "M": [55, 83, 86, 110, 149, 168, 269, 269, 270, 275, 300, 311], "L": [70, 70, 74, 74, 170, 170, 268, 268, 272, 272, 320, 320]}, "dispersion_cm-1": {"(ζ, 0, 0)": {"ζ = 0": [0, 0, 0, 58, 58, 169, 268, 274, 274, 279, 300, 347], "ζ = 1/8*": [23, 25, 54, 63, 80, 166, 267, 272, 276, 279, 295, 343], "ζ = 1/4": [42, 50, 75, 100, 110, 161, 266, 272, 273, 276, 293, 334], "ζ = 3/8*": [52, 73, 82, 115, 135, 165, 267, 270, 270, 275, 294, 322], "ζ = 1/2": [55, 83, 86, 110, 149, 168, 269, 269, 270, 275, 300, 311]}, "(ζ, ζ, 0)": {"ζ = 0": [0, 0, 0, 58, 58, 169, 268, 274, 274, 279, 300, 347], "ζ = 1/6*": [57, 60, 87, 108, 108, 160, 266, 270, 273, 282, 291, 326], "ζ = 1/4": [81, 85, 108, 109, 138, 161, 267, 269, 274, 281, 286, 305], "ζ = 1/3*": [96, 98, 98, 119, 153, 153, 268, 268, 274, 280, 289, 289], "ζ = 1/2": [55, 83, 86, 110, 149, 168, 269, 269, 270, 275, 300, 311]}, "(0, 0, ζ)": {"ζ = 0": [0, 0, 0, 58, 58, 169, 274, 274, 279, 279, 300, 342], "ζ = 1/8*": [13, 13, 30, 58, 58, 164, 275, 275, 279, 279, 302, 340], "ζ = 1/4": [25, 25, 55, 55, 60, 153, 275, 275, 278, 278, 308, 336], "ζ = 3/8*": [36, 36, 51, 51, 88, 135, 276, 276, 277, 277, 315, 331], "ζ = 1/2": [45, 45, 45, 45, 113, 113, 276, 276, 276, 276, 323, 323]}}, "density_of_states": {"bin_width_cm-1": 20, "percent_of_modes": [0, 1, 5, 13, 10, 6, 2, 6, 6, 0, 0, 0, 0, 32, 5, 8, 4, 0]}, "mean_frequency_cm-1": 192, "mean_frequency_by_element_cm-1": {"Mg": 250, "Se": 135}, "debye_temperature_of_the_mean_frequency_K": 369, "widest_gap_cm-1": 95, "branch_groups": [{"branches": 6, "range_cm-1": [0, 171], "kinetic_energy_percent": {"Se": 82, "Mg": 18}}, {"branches": 6, "range_cm-1": [266, 347], "kinetic_energy_percent": {"Mg": 82, "Se": 18}}], "zero_point_energy_meV_per_atom": 35.8, "vibrational_free_energy_meV_per_atom": {"50 K": 35, "100 K": 31, "200 K": 13, "298 K": -16, "600 K": -145, "1000 K": -376}, "vibrational_entropy_J_per_K_mol_atoms": {"50 K": 4.1, "100 K": 11.2, "200 K": 23.5, "298 K": 32.2, "600 K": 48.9, "1000 K": 61.4}, "isochoric_heat_capacity_J_per_K_mol_atoms": {"50 K": 7.1, "100 K": 14.0, "200 K": 20.8, "298 K": 22.9, "600 K": 24.4, "1000 K": 24.7}, "isochoric_specific_heat_at_298_K_J_per_g_K": 0.443, "mean_on_site_force_constant_N_per_m": {"Mg": 99, "Se": 113}, "rms_displacement_along_one_axis_at_298_K_Å": {"Mg": 0.125, "Se": 0.116}, "rms_displacement_along_one_axis_at_0_K_Å": {"Mg": 0.061, "Se": 0.047}, "rms_displacement_by_axis_at_298_K_Å": {"Mg": {"c": 0.128, "perpendicular to c": 0.123}, "Se": {"c": 0.118, "perpendicular to c": 0.115}}}, "measured": ["Measured on MgSe (rock salt, Fm-3m): heat capacity 47.98 J/(mol K), or 23.99 J/(K·mol of atoms) (298 K).", "Measured on MgSe (rock salt, Fm-3m): heat capacity 47.98 J/(mol K) (298 K).", "Measured on MgSe (phase not stated): standard entropy 62.8 J/(mol K) (298 K).", "Measured on MgSe (rock salt, Fm-3m): standard entropy 62.76 J/(mol K) (298 K)."], "structure": {"cell": {"a": 4.208, "c": 6.791}, "sites": [["Mg", "2b", "1/3", "2/3", 0], ["Se", "2b", "1/3", "2/3", 0.3787]], "relaxed_in": "r²SCAN+rVV10", "starting_structure": "a calculated one from the Materials Project"}, "ground_state": {"method": "r²SCAN+rVV10", "program": "dft", "energy_above_hull_meV_per_atom": 19, "magnetic_order": "none"}, "notes_on_the_results": {"notes": ["The zone's boundary is listed only where a wave doubles the cell. The softest mode there has 77% of its kinetic energy on Se and 23% on Mg, and moves the atoms mostly perpendicular to c.", "The remaining notes are on the crystal's structure and ground state.", "The crystal lies 19 meV per atom above another structure of this formula, a measured one (COD 9008673) in space group Fm-3m."]}, "run_times": {"this_property": ["r²SCAN+rVV10 single point, 15 runs: from 8 s (4 atoms, 192 k-points) to 2.3 min (8 atoms, 96 k-points) on 4 vCPUs, summing to 15 min.", "r²SCAN+rVV10 single point, 34 runs (16 atoms, 48 k-points): 32 to 84 s each on 16 vCPUs, summing to 27 min.", "r²SCAN DFPT permittivity and Born charges with their ground state (4 atoms, 144 k-points, 144-point k-mesh for the field's response in a reduced basis): 90 s on 4 vCPUs (Intel Xeon).", "phonopy, phonon spectrum and thermal properties from given force constants (4 atoms): 2 s on 4 vCPUs (AMD EPYC).", "phonopy, phonon density of states from given force constants (4 atoms): 1 s on 4 vCPUs (AMD EPYC).", "phonopy, phonon dispersion from given force constants (4 atoms): 1 s on 4 vCPUs (AMD EPYC).", "Together these used 8.4 vCPU-hours."]}}